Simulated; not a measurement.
{"formula": "BaEr2Se4", "space_group": "Pnma", "property": "dielectric response", "method": {"name": "r²SCAN perturbation theory for the field, and r²SCAN+rVV10 finite displacements for the vibrations, at 0 K", "program": "our DFT code", "known_error": "In our tests against measurements, in r²SCAN, electronic permittivities of main-group and closed-shell compounds were typically 4% too high (65 crystals), and static ones under 20 were 4% off (85, mostly measured at room temperature), but no tested crystal had 4f in the core without being an oxide."}, "notes": ["The indices and the reflectance, at normal incidence, hold well below the gap and above the vibrations, and the polarisability is by Clausius and Mossotti's relation. A single permittivity is a mean over directions, and the single index and the reflectance follow from the mean electronic permittivity. The principal indices are listed lowest first, and the birefringence is their spread.", "Tensors have x along a and y in the plane of a and b, and a Born tensor is that of the atom at its site's listed position, with a row for each direction of the field. An element's sites are numbered in the structure's order.", "The listed frequencies are harmonic, at Γ and transverse, with each degenerate set given once. Stability away from Γ wasn't calculated.", "The remaining notes are on the crystal's structure and ground state.", "Er is calculated as trivalent, with its 4f electrons held in the core, so their moment and levels are left out. Its PAW file is pslibrary's, regenerated with an added f projector that was set by agreement with VASP.", "The gap in r²SCAN+rVV10 is typically 20 to 30% too narrow, by our tests."], "values": {"static_permittivity": 14.3, "electronic_permittivity": 6.23, "ionic_permittivity": 8.11, "refractive_index": 2.5, "principal_refractive_indices": [2.453, 2.505, 2.531], "birefringence": 0.077, "reflectance_below_the_gap": 0.183, "electronic_polarisability_Å3_per_formula_unit": 29.7, "static_permittivity_tensor": [[13.2, 0, 0], [0, 15.5, 0], [0, 0, 14.3]], "electronic_permittivity_tensor": [[6.02, 0, 0], [0, 6.4, 0], [0, 0, 6.27]], "born_charges_e": [{"site": "Ba", "mean": 2.73, "tensor": [[2.99, 0, 0.01], [0, 2.41, 0], [0.14, 0, 2.78]]}, {"site": "Er1", "mean": 3.88, "tensor": [[3.25, 0, -0.21], [0, 4.22, 0], [-0.09, 0, 4.16]]}, {"site": "Er2", "mean": 3.77, "tensor": [[3.42, 0, -0.42], [0, 4.34, 0], [-0.3, 0, 3.55]]}, {"site": "Se1", "mean": -2.55, "tensor": [[-2.34, 0, -0.15], [0, -2.79, 0], [0.01, 0, -2.5]]}, {"site": "Se2", "mean": -2.64, "tensor": [[-3.07, 0, -0.13], [0, -2.83, 0], [-0.1, 0, -2.02]]}, {"site": "Se3", "mean": -2.55, "tensor": [[-2.18, 0, 0.11], [0, -2.83, 0], [0.05, 0, -2.66]]}, {"site": "Se4", "mean": -2.63, "tensor": [[-2.06, 0, 0.47], [0, -2.52, 0], [0.55, 0, -3.32]]}], "infrared_active_frequencies_cm-1": [40, 45, 49, 52, 63, 78, 80, 83, 95, 98, 100, 103, 114, 115, 120, 124, 130, 132, 139, 142, 143, 145, 156, 157, 162, 164, 178, 181, 188, 195, 203, 203], "permittivity_that_each_adds": [0.0, 0.0, 0.03, 0.01, 0.03, 0.01, 0.09, 0.01, 0.0, 0.02, 0.21, 0.91, 0.07, 0.08, 0.01, 1.14, 1.4, 0.41, 1.15, 0.64, 0.04, 0.04, 0.92, 0.28, 0.09, 0.42, 0.0, 0.01, 0.0, 0.0, 0.0, 0.07], "other_optical_frequencies_cm-1": [37, 41, 45, 48, 57, 57, 57, 60, 62, 66, 70, 72, 73, 74, 76, 93, 96, 101, 104, 107, 110, 114, 117, 130, 131, 132, 132, 135, 138, 138, 139, 139, 142, 143, 144, 145, 145, 147, 147, 149, 150, 167, 169, 169, 182, 187, 193, 205, 211], "highest_polar_longitudinal_frequency_cm-1": 221}, "structure": {"cell": {"a": 12.664, "b": 4.136, "c": 14.964}, "sites": [["Ba", "4c", 0.2403, 0.25, 0.1653], ["Er", "4c", 0.0633, 0.25, 0.3914], ["Er", "4c", 0.0796, 0.25, 0.9006], ["Se", "4c", 0.0855, 0.25, 0.5766], ["Se", "4c", 0.294, 0.25, 0.8398], ["Se", "4c", 0.3749, 0.25, 0.5252], ["Se", "4c", 0.4754, 0.25, 0.2832]], "relaxed_in": "r²SCAN+rVV10", "starting_structure": "a measured one from the Crystallography Open Database"}, "ground_state": {"method": "r²SCAN+rVV10", "program": "our DFT code", "energy_above_hull_meV_per_atom": 0, "magnetic_order_without_4f_moments": "none"}, "notes_on_the_results": {"notes": ["Of the 8.11 that the ions add to the mean permittivity, 1.40 comes from the vibration at 130 cm⁻¹ (kinetic energy 82% Se and 16% Er), 1.15 from that at 139 cm⁻¹ (74% Se and 21% Er) and 1.14 from that at 124 cm⁻¹ (71% Se and 21% Er). The lowest vibration that adds 0.1 or more is at 100 cm⁻¹ (64% Ba, 25% Se and 12% Er), and adds 0.21. The polar vibrations' mean frequency, weighted by what each adds and taken over inverse squares, is 129 cm⁻¹. That leaves out those under 80 cm⁻¹, which together add only 0.08.", "The lowest optical vibration's kinetic energy is 49% Er, 35% Se and 16% Ba, and the highest one's 80% Se and 16% Er.", "The structure's symmetry forbids piezoelectricity."]}, "run_times": {"this_property": ["Our DFT code, r²SCAN+rVV10 finite-difference Γ-point phonons with their ground state (28 atoms, 24 k-points): 14 min on 16 vCPUs (AMD EPYC).", "Our DFT code, r²SCAN DFPT permittivity and Born charges with their ground state (28 atoms, 24 k-points, 128-point k-mesh for the field's response in a reduced basis): 32 min on 16 vCPUs (Intel Xeon).", "Together these used 12 vCPU-hours."]}}